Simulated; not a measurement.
{"formula": "Cu2ZnGeSe2S2", "space_group": "Pmn2_1", "property": "phonon spectrum", "method": {"name": "harmonic phonons by finite displacements in r²SCAN", "program": "The DFT code for the forces and phonopy 4.13 for the interpolation, with our own scripts for the force constants and sums", "known_error": "In our tests of r²SCAN on insulators without moments, the highest optical frequency at Γ, without any longitudinal shift, was typically 1.3% from the measured one (91 crystals) and the entropy at 298 K 1.2% (62), with nine in ten within about 6 and 4%, but one soft polar mode was 30% too low."}, "notes": ["The force constants are from frozen waves at 8 distinct wavevectors, on a superlattice that is at least 12 Å across.", "The LO–TO splitting is from Born charges and ε∞ found by perturbation theory with r²SCAN.", "The optical frequencies at Γ are without the shift of the longitudinal modes.", "The sums over the modes are given whether or not the crystal survives to each temperature, and leave out anharmonicity and thermal expansion.", "An instability between the calculated wavevectors could be missed, as could a weak one to a uniform strain.", "The Debye temperature is that of a Debye spectrum with the same mean frequency, and can lie far from the usual one, which rests on the sound waves.", "The dispersion's lines are in the reciprocal axes of the conventional cell, and run from Γ up to the wave that doubles the primitive cell. A point with * is interpolated, which is least sure for the lowest branches, and can make a real mode imaginary. At ζ = 0 the longitudinal modes have their shift for that direction.", "Wavevectors q are in the reciprocal axes of the conventional cell.", "The remaining notes are on the crystal's structure and ground state.", "r²SCAN puts Cu's and Ag's filled d levels too high, so such a compound's gap is typically 0.6 to 1.1 eV too narrow, and can close."], "caution": "The crystal's structure or ground state is in some doubt; see the notes after the results.", "values": {"has_imaginary_modes": false, "highest_frequency_cm-1": 374, "optical_frequencies_at_gamma_cm-1": [56, 60, 64, 71, 74, 77, 82, 88, 92, 93, 101, 103, 110, 113, 133, 135, 142, 146, 149, 174, 175, 182, 183, 186, 189, 191, 196, 206, 211, 238, 242, 263, 263, 265, 266, 277, 289, 303, 304, 305, 309, 339, 346, 362, 362], "highest_longitudinal_frequency_at_gamma_cm-1": 374, "frequencies_at_zone_boundary_cm-1": {"q = (0, 1/2, 0)": [43, 52, 53, 57, 58, 65, 68, 70, 73, 81, 89, 96, 96, 96, 100, 111, 114, 115, 140, 145, 146, 147, 172, 176, 180, 184, 186, 192, 192, 195, 207, 208, 236, 238, 260, 261, 271, 275, 282, 283, 305, 305, 306, 308, 342, 348, 364, 374], "q = (1/2, 0, 0)": [47, 47, 50, 50, 72, 72, 84, 84, 88, 88, 94, 94, 101, 101, 105, 105, 106, 106, 138, 138, 150, 150, 171, 171, 184, 184, 185, 185, 195, 195, 211, 211, 231, 231, 269, 269, 284, 284, 288, 288, 294, 294, 303, 303, 341, 341, 361, 361], "q = (0, 0, 1/2)": [49, 49, 52, 52, 66, 66, 72, 72, 75, 75, 87, 87, 90, 90, 102, 102, 129, 129, 147, 147, 149, 149, 165, 165, 183, 183, 192, 192, 193, 193, 210, 210, 243, 243, 258, 258, 271, 271, 290, 290, 300, 300, 309, 309, 346, 346, 367, 367], "q = (1/2, 1/2, 0)": [61, 61, 63, 63, 67, 67, 71, 71, 84, 84, 95, 95, 106, 106, 110, 110, 120, 120, 127, 127, 145, 145, 174, 174, 182, 182, 190, 190, 193, 193, 207, 207, 230, 230, 267, 267, 281, 281, 288, 288, 292, 292, 308, 308, 344, 344, 365, 365], "q = (0, 1/2, 1/2)": [63, 63, 67, 67, 70, 70, 72, 72, 79, 79, 81, 81, 86, 86, 94, 94, 133, 133, 143, 143, 152, 152, 165, 165, 182, 182, 190, 190, 193, 193, 210, 210, 239, 239, 258, 258, 276, 276, 293, 293, 298, 298, 309, 309, 348, 348, 367, 367], "q = (1/2, 0, 1/2)": [64, 64, 68, 68, 72, 72, 72, 72, 82, 82, 92, 92, 96, 96, 100, 100, 133, 133, 135, 135, 152, 152, 158, 158, 186, 186, 190, 190, 197, 197, 208, 208, 234, 234, 268, 268, 284, 284, 291, 291, 293, 293, 303, 303, 343, 343, 365, 365], "q = (1/2, 1/2, 1/2)": [67, 67, 70, 70, 75, 75, 76, 76, 84, 84, 91, 91, 92, 92, 96, 96, 138, 138, 143, 143, 152, 152, 155, 155, 183, 183, 186, 186, 199, 199, 206, 206, 232, 232, 264, 264, 284, 284, 291, 291, 296, 296, 304, 304, 345, 345, 365, 365]}, "dispersion_cm-1": {"(ζ, 0, 0)": {"ζ = 0": [0, 0, 0, 56, 60, 64, 72, 74, 77, 82, 88, 92, 93, 101, 103, 110, 113, 133, 135, 142, 147, 149, 174, 175, 183, 183, 186, 189, 191, 204, 206, 211, 238, 242, 263, 265, 266, 277, 279, 289, 303, 304, 305, 309, 339, 346, 362, 362], "ζ = 1/4*": [25, 26, 52, 63, 66, 68, 70, 76, 81, 82, 88, 89, 99, 101, 104, 108, 110, 123, 134, 145, 147, 150, 172, 173, 183, 184, 186, 187, 193, 199, 210, 211, 234, 238, 266, 268, 271, 277, 285, 289, 301, 303, 304, 305, 339, 345, 361, 361], "ζ = 1/2": [47, 47, 50, 50, 72, 72, 84, 84, 88, 88, 94, 94, 101, 101, 105, 105, 106, 106, 138, 138, 150, 150, 171, 171, 184, 184, 185, 185, 195, 195, 211, 211, 231, 231, 269, 269, 284, 284, 288, 288, 294, 294, 303, 303, 341, 341, 361, 361]}, "(0, ζ, 0)": {"ζ = 0": [0, 0, 0, 56, 60, 64, 71, 74, 77, 82, 88, 92, 93, 101, 103, 110, 113, 135, 135, 142, 146, 149, 174, 176, 182, 183, 186, 190, 191, 196, 206, 212, 239, 242, 263, 263, 265, 266, 277, 292, 304, 305, 306, 309, 339, 349, 362, 373], "ζ = 1/4*": [27, 28, 56, 58, 62, 67, 71, 72, 75, 77, 81, 90, 91, 98, 104, 107, 113, 130, 140, 144, 146, 147, 173, 176, 181, 184, 186, 191, 191, 195, 207, 211, 237, 240, 261, 261, 269, 271, 279, 288, 305, 305, 305, 308, 340, 349, 363, 374], "ζ = 1/2": [43, 52, 53, 57, 58, 65, 68, 70, 73, 81, 89, 96, 96, 96, 100, 111, 114, 115, 140, 145, 146, 147, 172, 176, 180, 184, 186, 192, 192, 195, 207, 208, 236, 238, 260, 261, 271, 275, 282, 283, 305, 305, 306, 308, 342, 348, 364, 374]}, "(0, 0, ζ)": {"ζ = 0": [0, 0, 0, 56, 60, 64, 71, 74, 77, 82, 88, 92, 93, 101, 103, 110, 113, 133, 135, 142, 146, 150, 174, 175, 182, 183, 189, 191, 191, 196, 206, 211, 238, 243, 263, 263, 265, 266, 280, 289, 303, 305, 309, 313, 342, 346, 362, 374], "ζ = 1/4*": [29, 30, 56, 61, 64, 68, 69, 70, 76, 76, 87, 89, 90, 95, 97, 106, 108, 136, 142, 149, 149, 152, 168, 171, 182, 183, 191, 191, 192, 195, 208, 210, 239, 244, 260, 260, 269, 269, 283, 291, 300, 307, 309, 309, 343, 347, 363, 371], "ζ = 1/2": [49, 49, 52, 52, 66, 66, 72, 72, 75, 75, 87, 87, 90, 90, 102, 102, 129, 129, 147, 147, 149, 149, 165, 165, 183, 183, 192, 192, 193, 193, 210, 210, 243, 243, 258, 258, 271, 271, 290, 290, 300, 300, 309, 309, 346, 346, 367, 367]}}, "density_of_states": {"bin_width_cm-1": 20, "percent_of_modes": [0, 1, 3, 14, 12, 5, 4, 7, 4, 12, 4, 4, 1, 7, 7, 6, 0, 4, 4]}, "mean_frequency_cm-1": 182, "mean_frequency_by_element_cm-1": {"Cu": 120, "Zn": 143, "Ge": 199, "Se": 162, "S": 273}, "debye_temperature_of_the_mean_frequency_K": 348, "widest_gap_cm-1": 26, "branch_groups": [{"branches": 32, "range_cm-1": [0, 212], "kinetic_energy_percent": {"Cu": 35, "Se": 31, "Zn": 17}}, {"branches": 2, "range_cm-1": [230, 244], "kinetic_energy_percent": {"Se": 50, "Ge": 29, "S": 18}}, {"branches": 10, "range_cm-1": [258, 313], "kinetic_energy_percent": {"S": 67, "Ge": 12}}, {"branches": 2, "range_cm-1": [339, 350], "kinetic_energy_percent": {"S": 76, "Ge": 22}}, {"branches": 2, "range_cm-1": [361, 374], "kinetic_energy_percent": {"S": 70, "Ge": 29}}], "zero_point_energy_meV_per_atom": 33.8, "vibrational_free_energy_meV_per_atom": {"50 K": 33, "100 K": 29, "200 K": 10, "298 K": -19, "600 K": -152, "1000 K": -387}, "vibrational_entropy_J_per_K_mol_atoms": {"50 K": 3.9, "100 K": 11.6, "200 K": 24.3, "298 K": 33.2, "600 K": 49.9, "1000 K": 62.5}, "isochoric_heat_capacity_J_per_K_mol_atoms": {"50 K": 7.4, "100 K": 14.9, "200 K": 21.2, "298 K": 23.1, "600 K": 24.5, "1000 K": 24.8}, "isochoric_specific_heat_at_298_K_J_per_g_K": 0.379, "mean_on_site_force_constant_N_per_m": {"Cu": 66, "Zn": 98, "Ge": 213, "Se": 143, "S": 154}, "rms_displacement_along_one_axis_at_298_K_Å": {"Cu": 0.121, "Zn": 0.109, "Ge": 0.087, "Se": 0.092, "S": 0.093}, "rms_displacement_along_one_axis_at_0_K_Å": {"Cu": 0.052, "Zn": 0.048, "Ge": 0.04, "Se": 0.041, "S": 0.05}, "rms_displacement_by_axis_at_298_K_Å": {"Cu": {"a": 0.118, "b": 0.127, "c": 0.118}, "Zn": {"a": 0.111, "b": 0.111, "c": 0.106}, "Ge": {"a": 0.088, "b": 0.088, "c": 0.085}, "Se": {"a": 0.091, "b": 0.092, "c": 0.092}, "S": {"a": 0.098, "b": 0.094, "c": 0.089}}}, "structure": {"cell": {"a": 7.672, "b": 6.646, "c": 6.309}, "sites": [["Cu", "4b", 0.249, 0.1895, 0], ["Zn", "2a", 0, 0.3541, 0.485], ["Ge", "2a", 0, 0.6616, 0.9889], ["Se", "4b", 0.2479, 0.8385, 0.1195], ["S", "2a", 0, 0.3431, 0.1126], ["S", "2a", 0, 0.6768, 0.6288]], "relaxed_in": "r²SCAN", "starting_structure": "a calculated one from the Materials Project"}, "ground_state": {"method": "r²SCAN", "program": "dft", "energy_above_hull_meV_per_atom": 7, "magnetic_order": "none"}, "notes_on_the_results": {"notes": ["The zone's boundary is listed only where a wave doubles the cell. The softest mode there has 34% of its kinetic energy on Se, 20% on Zn, 20% on Cu and 17% on Ge, and moves the atoms mostly along a. Zn moves furthest.", "The remaining notes are on the crystal's structure and ground state.", "Learned potentials relaxed some other structures of this formula and put them higher, and DFT didn't calculate them, so one may still be lower."]}, "run_times": {"this_property": ["r²SCAN single point (16 atoms, 192 k-points): 74 s on 4 vCPUs (AMD EPYC).", "r²SCAN single point, 118 runs: from 27 s (16 atoms, 192 k-points) to 95 s (32 atoms, 96 k-points) on 16 vCPUs, summing to 2.0 h.", "r²SCAN DFPT permittivity and Born charges with their ground state (16 atoms, 120 k-points, further k-points of its own for the field's response): 2.3 min on 16 vCPUs (AMD EPYC).", "phonopy, phonon spectrum and thermal properties from given force constants (16 atoms): 4 s on 4 vCPUs (Intel Xeon).", "phonopy, phonon density of states from given force constants (16 atoms): 1 s on 4 vCPUs (Intel Xeon).", "phonopy, phonon dispersion from given force constants (16 atoms): 1 s on 4 vCPUs (Intel Xeon).", "Together these used 32 vCPU-hours."]}}